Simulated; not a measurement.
{"formula": "SrPtGe2", "space_group": "R-3m", "property": "Bader charges", "method": {"name": "r²SCAN, with Bader's analysis of the density", "program": "our DFT code", "known_error": "In our tests on over 100 crystals, our DFT code's and VASP's mean charges of an element differed by 0.01 e in the median, and by about 0.3 e at most, in perchlorates, where our DFT code's match a calculation with all the electrons."}, "notes": ["A Bader charge is not an oxidation state: in a salt it's usually smaller, and in an alloy it also counts how the atoms share the space.", "Our own script averages the atoms' charges, and gives any maximum of the density on a bond between two like atoms of a non-metal or metalloid to those atoms.", "Electrons between the atoms, as in an electride, count as an atom's unless the density has a maximum there.", "The values leave out spin–orbit coupling."], "structure": {"cell": {"a": 4.231, "c": 16.907}, "sites": [["Sr", "3a", 0, 0, 0], ["Pt", "3b", 0, 0, 0.5], ["Ge", "6c", 0, 0, 0.2144]], "relaxed_in": "r²SCAN", "starting_structure": "a calculated one from the Alexandria database"}, "values": {"mean_charges_e": {"Sr": 1.38, "Pt": -1.15, "Ge": -0.12}, "mean_basin_volumes_Å3": {"Sr": 19.3, "Pt": 25.2, "Ge": 21.4}}, "ground_state": {"method": "r²SCAN", "program": "our DFT code", "energy_above_hull_meV_per_atom": 45, "magnetic_order": "none"}, "notes_on_the_results": {"notes": ["The remaining notes are on the crystal's structure and ground state.", "The crystal lies 45 meV per atom above another structure of this formula, one built by analogy with a form of SrNiGe₂, in space group Cmcm."]}, "run_times": {"this_property": ["Our DFT code, r²SCAN single point with Bader charges (4 atoms, 2,560 k-points): 21 s on 4 vCPUs (Intel Xeon)."]}}